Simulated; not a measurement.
{"formula": "SrZr(AsO4)2", "space_group": "P-3m1", "property": "spin–orbit splittings at the band edges", "method": {"name": "r²SCAN with spin–orbit coupling", "program": "dft", "known_error": "In our tests on 11 semiconductors with no atom heavier than tellurium, r²SCAN's split-off energies were typically 5% under the measured ones (in Carrier and Wei, arXiv:cond-mat/0403409), while its gaps are usually too narrow, and its spin splittings have had only one test against measurement (Sakano et al., arXiv:1205.3005)."}, "notes": ["The bands, and so the gap, were made self-consistent with spin–orbit coupling, with no atom moved.", "The crystal has an inversion, which with time reversal keeps every level twofold, so no band's spins are split.", "The remaining notes are on the crystal's structure and ground state.", "The gap in r²SCAN is typically 20 to 30% too narrow, by our tests."], "structure": {"cell": {"a": 5.471, "c": 7.047}, "sites": [["Sr", "1a", 0, 0, 0], ["Zr", "1b", 0, 0, 0.5], ["As", "2d", "1/3", "2/3", 0.225], ["O", "2d", "1/3", "2/3", 0.9912], ["O", "6i", 0.1668, 0.8332, 0.3112]], "relaxed_in": "r²SCAN", "starting_structure": "a calculated one from the Alexandria database"}, "values": {"r²SCAN_gap_without_the_coupling_eV": 4.2, "r²SCAN_gap_with_the_coupling_eV": 4.2, "valence_top_at": "K", "conduction_bottom_at": "Γ", "valence_spin_splitting_meV": 0, "valence_spin_splitting_coefficient_α_eV_Å": 0, "conduction_spin_splitting_meV": 0, "conduction_spin_splitting_coefficient_α_eV_Å": 0}, "ground_state": {"method": "r²SCAN", "program": "dft", "energy_above_hull_meV_per_atom": 46, "magnetic_order": "none"}, "notes_on_the_results": {"notes": ["Without the coupling, neither edge is a threefold level that lies clear of the other bands, so no split-off energy is given.", "The remaining notes are on the crystal's structure and ground state.", "The crystal's relaxation began in space group P-3 with 12 atoms in the primitive cell, and ended within 0.03 Å of the higher symmetry of space group P-3m1."]}, "run_times": {"this_property": ["r²SCAN+SOC single point with band energies (12 atoms, 72 k-points, with a search for the band edges over many further k-points): 11 s on 16 vCPUs (AMD EPYC)."]}}